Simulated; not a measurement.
{"title": "The resistivity that dilute Ge adds to WSi2", "method": "Plane-wave PAW DFT in our DFT code, at 570 eV with a Fermi–Dirac smearing of 0.1 eV. In a small cell of 81 sites, r²SCAN relaxed each defect from one or more shaken starts with no symmetry, and the lowest end was searched for lower electronic and magnetic states in each functional but LAK, which is run without spin, and only where r²SCAN finds no moment. A moment that gains under 0.01 eV is dropped. That form, and up to two within 0.2 eV of it, were then relaxed with their symmetry held in a large cell of 225 sites at the crystal's own lattice, which chose between them. The resistivity is that of a lone defect in the infinite metal, to all orders in the large cell's self-consistent potential (on 4×4×4 k-points), and is averaged over its equivalent sites and orientations. One at.% is one defect for each 100 of the crystal's atoms. PBEsol, RPBE and LAK take the same structure, scaled to their own volume of the crystal. It's the cold, dilute limit, with no phonons, clusters or Kondo effect, and with no spin–orbit coupling unless that is named.", "our tests": "In our r²SCAN tests on about ten symmetric defects in six good metals, a denser mesh or a smearing of 0.04 eV changed the resistivity by at most 2%, and a cell of half the size by at most 4% (or 5% for one very weak scatterer). On 28 impurities' places, about twice as many fresh starts of the same kinds found nothing lower by more than about 0.01 eV, but other kinds of start often did. The functionals' spread is no bound on the error. Where H, B, C, N, O, F, P, S, Cl or Ar stands for a host atom, it was also searched from farther off that site. That found a lower form or pair at about one site in five, as their records say. Other guests had that search only in a few roomy hosts. About 600 of the searched sites also had a wider search in VASP, which led to a still lower form or pair at about 4% of them, so some of the rest probably have one too.", "lab check": "This method passed its lab check on elemental metals. The main method differed from the measured residual resistivities of 67 solutes and vacancies, in 12 elemental metals, by 30% on average, where our limit for passing is 35%. The 6 vacancies were off by a factor of 1.6 on average (5 too high), and the 12 solutes in cobalt by a factor of 1.6 on average (11 too low). The worst was a magnetic solute, too low by a factor of 4.9 in r²SCAN, but within a quarter in three other functionals. The main method differed from 6 less certain values, among them Ru's only two, by a factor of 2.3 on average. We found no measurement for Rh, Ir or a compound.", "host": {"formula": "WSi2", "structure": "C11b", "space group": "I4/mmm (139)", "a, b and c in r²SCAN, Å": [3.212, 3.212, 7.804]}, "defects": [{"defect": "Ge on the W site", "the added resistivity in the dilute limit, in µΩ·cm per at.%, as a mean over directions": {"r²SCAN": 183.0, "PBEsol": 122.0, "RPBE": 108.0, "LAK": 266.0}, "the methods' range, as % of their mean": 93, "that resistivity along each axis, in r²SCAN": {"a": 249.0, "c": 50.1}, "that resistivity from the small cell, in r²SCAN": {"relaxed": 149.0, "with the host's atoms left on their sites": 124.0, "relaxed, with spin–orbit coupling": 161.0}, "the relaxed defect, in r²SCAN": {"nearest atoms' distances from it, Å (and those of their sites in the perfect crystal)": ["2 Si at 2.67 (2.61)", "8 Si at 2.70 (2.61)", "4 W at 3.21 (3.21)"], "largest move of a host atom, Å": 0.1, "swelling of the crystal at a fixed number of sites, Å³, from the stress": 7.7, "Bader charge, e": 0.02, "host atoms' median Bader charges, e": {"W": 0.1, "Si": -0.05}}, "search": {"starts": 1}, "doubts": ["Some of these results are doubtful; see the notes after them."], "notes_on_the_results": {"doubts": ["Defects add very much in this crystal, as they do in semimetals. The value is only the slope at vanishing concentration, with the pure, cold crystal's Fermi level. A whole at.% would shift and blur the bands, and may add far less, as it may at room temperature.", "The small cell's value is 19% lower, so the large one's may not have converged.", "In LAK the program warns that the defect's disturbance fills the supercell."]}}, {"defect": "Ge on the Si site", "the added resistivity in the dilute limit, in µΩ·cm per at.%, as a mean over directions": {"r²SCAN": 0.146, "PBEsol": 0.159, "RPBE": 0.151, "LAK": 0.138}, "the methods' range, as % of their mean": 14, "that resistivity along each axis, in r²SCAN": {"a": 0.117, "c": 0.204}, "that resistivity from the small cell, in r²SCAN": {"relaxed": 0.099, "with the host's atoms left on their sites": 0.027, "relaxed, with spin–orbit coupling": 0.105}, "the relaxed defect, in r²SCAN": {"nearest atoms' distances from it, Å (and those of their sites in the perfect crystal)": ["1 Si at 2.61 (2.59)", "1 W at 2.62 (2.60)", "4 W at 2.64 (2.62)", "4 Si at 2.65 (2.62)", "4 Si at 3.21 (3.21)"], "largest move of a host atom, Å": 0.03, "swelling of the crystal at a fixed number of sites, Å³, from the stress": 2.4, "Bader charge, e": -0.19, "host atoms' median Bader charges, e": {"W": 0.1, "Si": -0.05}}, "search": {"starts": 1}, "doubts": ["Some of these results are doubtful; see the notes after them."], "notes_on_the_results": {"doubts": ["Defects add very much in this crystal, as they do in semimetals. The value is only the slope at vanishing concentration, with the pure, cold crystal's Fermi level. A whole at.% would shift and blur the bands, and may add far less, as it may at room temperature.", "The small cell's value is 32% lower, so the large one's may not have converged."]}}], "where it sits": {"about": "Each place's energy over the lowest one's, in eV, with any host atom that it replaces returned to the crystal. Vibrations are left out, and this doesn't say how much dissolves. The energies depend on the host's chemical potentials, and are given at the two outer bounds, where one of its own point defects costs nothing. A compound that forms a second phase first can stop an eV or more short of either. A functional is left out if those defects lack it, or if in it they would form by themselves. A place that is lowest at both bounds is lowest at any composition, and otherwise these don't settle it.", "at the bound that is rich in W": {"on the W site": {"r²SCAN": 9.05, "PBEsol": 8.32, "RPBE": 7.82}, "on the Si site": {"r²SCAN": 0.0, "PBEsol": 0.0, "RPBE": 0.0}}, "at the bound that is rich in Si": {"on the Si site": {"r²SCAN": 0.0, "PBEsol": 0.0, "RPBE": 0.0}}, "halfway between those": {"on the W site": {"r²SCAN": 4.92, "PBEsol": 4.38, "RPBE": 4.17}, "on the Si site": {"r²SCAN": 0.0, "PBEsol": 0.0, "RPBE": 0.0}}}, "series": ["The resistivity of Ge in place of an atom in conductors for wiring (those whose own defects typically add over 60 µΩ·cm per at.%)", "The resistivity of foreign atoms on the W site of WSi2", "The resistivity of foreign atoms on the Si site of WSi2"], "structures, in r²SCAN": {"crystal": {"primitive vectors, Å": [[0.0, -3.2116, 0.0], [-3.2116, 0.0, 0.0], [1.6058, -1.6058, -3.902]], "atoms, Å": ["W 0 0 0", "Si -1.6058 -1.6058 -1.289", "Si 0 -3.2116 -2.6131"], "supercell, in primitive vectors": [[0, 5, 0], [-5, 0, 0], [-4, -1, 3]]}, "Ge on the W site": {"place in the crystal, Å": [0.0, 0.0, 0.0], "nearest atoms, from there": ["Ge 0 0 0", "Si 0 0 2.673", "Si 0 0 -2.673", "Si 1.68 1.68 1.292", "Si -1.68 1.68 1.292", "Si 1.68 -1.68 1.292", "Si -1.68 -1.68 1.292", "Si -1.68 1.68 -1.292", "Si 1.68 1.68 -1.292", "Si -1.68 -1.68 -1.292", "Si 1.68 -1.68 -1.292", "W 0 -3.207 0", "W 0 3.207 0", "W -3.207 0 0", "W 3.207 0 0", "Si 0 3.221 2.61", "Si 3.221 0 2.61", "Si -3.221 0 2.61", "Si 0 -3.221 2.61", "Si 0 3.221 -2.61", "Si -3.221 0 -2.61", "Si 3.221 0 -2.61", "Si 0 -3.221 -2.61"]}, "Ge on the Si site": {"place in the crystal, Å": [-1.606, -1.606, -1.289], "nearest atoms, from there": ["Ge 0 0 -0.015", "Si 0 0 2.596", "W 1.618 -1.618 1.299", "W -1.618 -1.618 1.299", "W 1.618 1.618 1.299", "W -1.618 1.618 1.299", "W 0 0 -2.639", "Si 1.625 1.625 -1.336", "Si -1.625 1.625 -1.336", "Si 1.625 -1.625 -1.336", "Si -1.625 -1.625 -1.336", "Si 0 -3.212 0.003", "Si 0 3.212 0.003", "Si -3.212 0 0.003", "Si 3.212 0 0.003", "Si 0 3.213 2.58", "Si -3.213 0 2.58", "Si 3.213 0 2.58", "Si 0 -3.213 2.58", "W 0 3.212 -2.613", "W 3.212 0 -2.613", "W -3.212 0 -2.613", "W 0 -3.212 -2.613"]}}, "run_times": ["r²SCAN relaxation of the perfect crystal in our DFT code (3 atoms): 11 s on 8 vCPUs (AMD EPYC).", "r²SCAN relaxations from several starts, without symmetry, in our DFT code, 2 runs (81 atoms): 631 to 949 s each on 16 vCPUs (Intel Xeon 6975P-C).", "r²SCAN search for lower electronic states in our DFT code, 2 runs (81 atoms): 788 to 968 s each on 16 vCPUs (AMD EPYC 9755, Intel Xeon).", "PBEsol stresses of the perfect crystal, for its volume, in our DFT code (3 atoms): 13 s on 8 vCPUs (AMD EPYC).", "PBEsol search for lower electronic states in our DFT code, 2 runs (81 atoms): 188 to 221 s each on 16 vCPUs (AMD EPYC, Intel Xeon).", "RPBE stresses of the perfect crystal, for its volume, in our DFT code (3 atoms): 18 s on 8 vCPUs (AMD EPYC).", "RPBE search for lower electronic states in our DFT code, 2 runs (81 atoms): 114 to 291 s each on 16 vCPUs (AMD EPYC, Intel Xeon Platinum 8488C).", "r²SCAN relaxation in our DFT code, 2 runs (225 atoms): 190 to 542 s each on 16 vCPUs (Intel Xeon, Intel Xeon 6975P-C).", "r²SCAN residual resistivity in our DFT code, 6 runs (81 to 225 atoms): 117 to 950 s each on 16 vCPUs (AMD EPYC 9755, Intel Xeon, Intel Xeon 6975P-C).", "PBEsol residual resistivity in our DFT code, 2 runs (225 atoms): 359 to 736 s each on 16 vCPUs (Intel Xeon 6975P-C).", "RPBE residual resistivity in our DFT code, 2 runs (225 atoms): 224 to 857 s each on 16 vCPUs (AMD EPYC, Intel Xeon).", "LAK stresses of the perfect crystal, for its volume, in our DFT code (3 atoms): 16 s on 8 vCPUs (AMD EPYC).", "LAK residual resistivity in our DFT code, 2 runs (225 atoms): 717 to 801 s each on 16 vCPUs (Intel Xeon 6975P-C).", "r²SCAN+SOC residual resistivity in our DFT code, 2 runs (81 atoms): 778 to 1,338 s each on 16 vCPUs (AMD EPYC 9755, Intel Xeon).", "r²SCAN single point on the perfect supercell in our DFT code, 2 runs (81 to 225 atoms): 11 to 48 s each on 16 vCPUs (AMD EPYC).", "PBEsol single point on the perfect supercell in our DFT code (225 atoms): 42 s on 16 vCPUs (AMD EPYC).", "RPBE single point on the perfect supercell in our DFT code (225 atoms): 44 s on 16 vCPUs (AMD EPYC).", "r²SCAN stresses of the perfect crystal, for its volume, in our DFT code (3 atoms): 19 s on 8 vCPUs (AMD EPYC)."]}